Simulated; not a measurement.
{"formula": "RbNa2InF6", "space_group": "R3", "property": "effective masses", "method": {"name": "r²SCAN without spin–orbit coupling or phonons, as the bare bands' conductivity masses, averaged over each edge's carriers at 300 K", "program": "The DFT code and BoltzTraP2 26.3.1", "known_error": "We have no test on bands as narrow as its holes', whose masses depend strongly on the functional, and whose real carriers often hop as small polarons, while in our tests the electrons' masses of 12 semiconductors were 8% off HSE06's."}, "notes": ["A carrier's mass is the harmonic mean over directions.", "The distance to the next band is the least at one k-point, among the states within 0.1 eV of the edge.", "Values are capped at 50 mₑ. A heavier mass is only rough, and the interpolation's noise can make it far too light.", "Coordinates of k are in the reciprocal axes of the conventional cell.", "The remaining notes are on the crystal's structure and ground state.", "The gap of a halide in r²SCAN is typically 25 to 35% too narrow, by our tests."], "caution": "Some of these results are doubtful; see the notes after them.", "values": {"electron_mass_mₑ": 0.63, "electron_masses_by_direction_mₑ": {"in the ab plane": 0.63, "along c": 0.64}, "electron_density_of_states_mass_mₑ": 0.63, "effective_density_of_conduction_states_at_300_K_per_cm3": 1.2e+19, "conduction_bottom_at": "Γ", "distance_to_the_next_conduction_band_eV": 4.43, "hole_mass_mₑ": 20, "hole_masses_by_direction_mₑ": {"in the ab plane": 14, "along c": "over 50"}, "hole_density_of_states_mass_mₑ": 33, "effective_density_of_valence_states_at_300_K_per_cm3": 4.9e+21, "valence_top_at": "zone-boundary point k = (0.5, 0, 0.5)", "distance_to_the_next_valence_band_eV": 0.0}, "structure": {"cell": {"a": 5.887, "c": 15.908}, "sites": [["Rb", "3a", 0, 0, 0], ["Na", "3a", 0, 0, 0.2138], ["Na", "3a", 0, 0, 0.7293], ["In", "3a", 0, 0, 0.5285], ["F", "9b", 0.0033, 0.3115, 0.4649], ["F", "9b", 0.1151, 0.747, 0.2822]], "relaxed_in": "r²SCAN", "starting_structure": "a calculated one from the Alexandria database"}, "ground_state": {"method": "r²SCAN", "program": "dft", "energy_above_hull_meV_per_atom": 51, "magnetic_order": "none"}, "notes_on_the_results": {"notes": ["Holes, whose edge lies at the zone-boundary point k = (0.5, 0, 0.5): 14.2 mₑ in the ab plane and 100 along c, with a harmonic mean of 19.9. Their density-of-states mass, with all bands and valleys, is 33.5 mₑ. At the edge's own wavevector, the next band lies 0.14 eV lower. Among the states within 0.1 eV of the edge, that vertical distance falls to zero.", "A check of the slopes at some points suggests that the interpolation makes the holes about 12% too heavy."]}, "run_times": {"this_property": ["r²SCAN single point with band energies, 2 runs (10 atoms, 4×4×4 k-mesh): 19 s (bands at 114 k-points) and 22 s (bands at 60 k-points) on 4 vCPUs (Intel Xeon).", "r²SCAN single point with band energies, 3 runs (10 atoms, 4×4×4 k-mesh): from 9 s to 27 s (both of those: bands at 320 k-points) on 16 vCPUs (Intel Xeon), summing to 48 s.", "BoltzTraP2, band interpolation and Boltzmann transport (10 atoms, 9 bands, 442 irreducible k-points): 12 s on 4 vCPUs (Intel Xeon).", "Together these used 16 vCPU-minutes."]}}